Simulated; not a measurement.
{"formula": "Sc8Sn", "space_group": "I4/mmm", "property": "magnetic moments under pressure", "method": {"name": "r²SCAN, from cells of slightly less and more volume with the shape and atoms relaxed, at 0 K", "program": "dft", "known_error": "In our tests of r²SCAN on three strongly magnetic metals, the net moment's fall with pressure was within 12% of the measured one in two of them, but three times too small in YFe₂, and in 29 crystals whose d ln m/d ln V was 1 or more, another meta-GGA found no magnetic order in half, and typically differed by a factor of two in the rest."}, "notes": ["The values leave out spin–orbit coupling.", "The remaining notes are on the crystal's structure and ground state.", "r²SCAN can give a metal moments that are too large, or that the real one lacks, and can choose the wrong order."], "caution": "Some of these results are doubtful; see the notes after them.", "values": {"log_moment_slope_with_log_volume": 1.01, "hydrostatic_bulk_modulus_GPa": 61.3}, "structure": {"cell": {"a": 9.857, "c": 4.488}, "sites": [["Sc", "8h", 0.3401, 0.3401, 0], ["Sc", "8i", 0.329, 0, 0], ["Sn", "2a", 0, 0, 0]], "relaxed_in": "r²SCAN", "starting_structure": "a calculated one from the Alexandria database"}, "ground_state": {"method": "r²SCAN", "program": "dft", "energy_above_hull_meV_per_atom": 66, "magnetic_order": "antiferromagnetic", "kind_of_order_is_decided_in_this_method": false}, "notes_on_the_results": {"notes": ["With 2% less and more volume (steps of 0.02 in ln V), and the shape and atoms relaxed, in the same magnetic order, the pressure changes by +1.27 and −1.18 GPa, which is a bulk modulus of 61.3 GPa. Each 1% of volume changes a by 0.33% and c by 0.33%.", "The integral of the spin density's size, which is 0.49 μB per atom, changes by −2.02% when squeezed and by +2.00% when stretched, so d ln m/d ln V is 1.01.", "Its elastic constants didn't settle whether the structure is mechanically stable, and these results are for it with its symmetry kept.", "The remaining notes are on the crystal's structure and ground state.", "The magnetic order is undecided, since the lowest states are too close to rank with confidence."]}, "run_times": {"this_property": ["r²SCAN relaxation in a fixed cell, 5 runs (18 atoms, 275 k-points, spin-polarised): from 32 s (1 step) to 64 s (3 steps) on 16 vCPUs, summing to 3.8 min."]}}